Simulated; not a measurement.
{"formula": "Zr2Fe3Ir", "space_group": "R-3m", "property": "magnetocrystalline anisotropy and orbital moments", "method": {"name": "r²SCAN with spin–orbit coupling, in the projected form, by second variation, summed by tetrahedra, without the spins' canting", "program": "dft", "known_error": "On 20 ferromagnetic metals in our tests, given their measured structures and orders, it had the measured easy direction for 16 and the anisotropy constant within a factor of two for 10, but another order can reverse its sign. r²SCAN has no unique form for spins that can tilt. On 60 random magnets with small cells, in the DFT code but with smearing, older PAW data and coarser k-meshes, the spin–orbit part in its multicollinear form, which we trust less, differed from the projected form's by a median of 21%, and had the other sign for 6."}, "notes": ["The anisotropy is for 0 K, and includes the dipolar energy. We haven't tested the orbital moments against measurements.", "The remaining notes are on the crystal's structure and ground state.", "r²SCAN can give a metal moments that are too large, or that the real one lacks, and can choose the wrong order."], "caution": "Some of these results are doubtful; see the notes after them.", "structure": {"cell": {"a": 5.026, "c": 12.774}, "sites": [["Zr", "6c", 0, 0, 0.376], ["Fe", "9d", 0.5, 0, 0.5], ["Ir", "3a", 0, 0, 0]], "relaxed_in": "r²SCAN", "starting_structure": "a calculated one from the Alexandria database"}, "values": {"anisotropy_constant_MJ_per_m3": -0.83, "anisotropy_energy_meV_per_magnetic_atom": -0.16, "easy_plane_at_right_angles_to": "c", "direction_is_clear_of_the_k_point_error": true, "field_that_turns_it_out_of_the_plane_T": 2.5, "spin_magnetisation_T": 0.83, "orbital_moments_μB": {"spins along c": {"Zr": -0.043, "Fe": 0.058, "Ir": 0.071}, "spins along a": {"Zr": -0.034, "Fe": 0.089, "Ir": 0.044}}}, "ground_state": {"method": "r²SCAN", "program": "dft", "energy_above_hull_meV_per_atom": 0, "magnetic_order": "ferromagnetic"}, "notes_on_the_results": {"notes": ["Spin–orbit coupling is added to the collinear state by second variation. In r²SCAN the spin moments within atomic spheres are Zr −0.49, Fe 2.73, Ir 0.40 μB. The magnetic atoms are taken to be those of Fe.", "The spins lie in the plane at right angles to c. Along c they cost 0.161 meV per magnetic atom more, so K = −0.83 MJ/m³, to within about 0.20 from the k-points and how they are summed.", "In meV per magnetic atom, the energy along a less that along c is made of −0.022 from spin–orbit coupling in second variation with smearing, −0.079 from removing the smearing and −0.060 from the dipolar fields between the atoms (without a sample's shape). Half the change in each element's spin–orbit energy is Zr −0.051, Fe −0.232, Ir +0.222. That splits what two elements cause together equally between them, and would add up to the first part if second order were exact. The shares leave out what removing the smearing adds, so they are at best a rough guide to which element causes the anisotropy.", "Orbital moments are means over a site's atoms, projected on orthogonalised (Löwdin) atomic orbitals, in second variation, and positive where parallel to the atom's spin.", "As a magnet it has no easy axis, and so no magnetic hardness.", "The elements' parts nearly cancel, so second variation may be far off a self-consistent result.", "The dipolar part is summed over the spin density of the run without spin–orbit coupling. It leaves out each atom's field on itself, taking an atom to be all the points that lie nearest to it. With touching spheres as the atoms, it would be −0.059 meV per magnetic atom, in place of −0.060.", "In its projected form, r²SCAN sees the spin density only along the direction that is being tested, so a tilt of the spins away from that direction has no exchange field. Symmetry lets the spins cant when they lie along some of these directions. The projected form leaves out the energy of that canting, which can exceed the whole anisotropy, and reverse its sign.", "By the DFT code's own check, second variation's spin–orbit part may be off even in sign, through terms of higher order in the coupling or too coarse a k-mesh.", "The finest k-mesh has 11,664 points. The directions' energies are summed on it by tetrahedra, which have no smearing but converge more slowly with the k-mesh. The density, the spin and orbital moments and the elements' shares have a Gaussian smearing of 0.1 eV. The PAW data and the cutoff, of 627 eV, are the defaults of the DFT code."]}, "run_times": {"this_property": ["r²SCAN single point (6 atoms, 432 k-points, spin-polarised): 40 s on 4 vCPUs (Intel Xeon).", "NumPy and SciPy, dipolar sum over the spin density: 7 s on 4 vCPUs (Intel Xeon).", "r²SCAN single point with force-theorem magnetic anisotropy, continued from the converged state, 2 runs (6 atoms, 432 k-points, spin-polarised): 5.5 min (3,456-point k-mesh for the non-self-consistent bands) and 12 min (11,664-point k-mesh for the non-self-consistent bands) on 4 vCPUs (Intel Xeon).", "Together these used 73 vCPU-minutes."]}}